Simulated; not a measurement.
{"formula": "Ba(O2)F3", "space_group": "P-1", "property": "a calculation that gave no result", "of": {"calculation": "the phonons' Boltzmann equation", "settings": {"functional": "r2SCAN", "temperature": 300, "grain": 100}}, "method": {"name": "the phonons' Boltzmann equation, for the crystal as relaxed in r²SCAN+rVV10", "program": "dft"}, "notes": ["The remaining notes are on the crystal's structure and ground state.", "Where the moments lie on non-metals, the gap in r²SCAN+rVV10 can be far narrower than a hybrid functional's.", "r²SCAN+rVV10 can choose the wrong magnetic order, or give one to a crystal that really has none."], "structure": {"cell": {"a": 4.084, "b": 6.411, "c": 7.7, "alpha": 89.3, "beta": 97.71, "gamma": 90.39}, "sites": [["Ba", "2i", 0.2233, 0.2492, 0.3898], ["O", "2i", 0.1256, 0.2523, 0.9365], ["O", "2i", 0.287, 0.302, 0.8294], ["F", "2i", 0.2298, 0.6477, 0.4196], ["F", "2i", 0.2982, 0.0037, 0.6754], ["F", "2i", 0.3312, 0.5888, 0.828]], "relaxed_in": "r²SCAN+rVV10", "starting_structure": "a calculated one from the Alexandria database"}, "ground_state": {"method": "r²SCAN+rVV10", "program": "dft", "energy_above_hull_meV_per_atom": 60, "magnetic_order": "antiferromagnetic"}, "notes_on_the_results": {"notes": ["The conductivity isn't settled, since in 1 of the first 2 pairs of displaced supercells the electrons settled with other magnetic moments than the crystal's at rest."]}, "run_times": {"this_calculation": ["Drawing of randomly displaced supercells: 2 s on 4 vCPUs (AMD EPYC).", "r²SCAN+rVV10 single point, 4 runs (2×2×2 k-mesh, spin-polarised): from 28 s (72 atoms) to 1.9 min (120 atoms) on 16 vCPUs (AMD EPYC), summing to 4.7 min.", "Together these used 76 vCPU-minutes."]}}